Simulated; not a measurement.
{"formula": "Gd2ReC2", "space_group": "Pnma", "property": "altermagnetism and spin splitting", "method": {"name": "r²SCAN", "program": "dft", "known_error": "Its classing of a given order agreed with a second analysis for all 137 antiferromagnets in our tests, so it is as sure as the calculated order and structure."}, "notes": ["The values leave out spin–orbit coupling.", "The remaining notes are on the crystal's structure and ground state.", "r²SCAN can choose the wrong magnetic order in a metal."], "structure": {"cell": {"a": 6.6, "b": 5.206, "c": 9.922}, "sites": [["Gd", "4c", 0.0299, 0.25, 0.2142], ["Gd", "4c", 0.184, 0.25, 0.5524], ["Re", "4c", 0.2252, 0.25, 0.8628], ["C", "4c", 0.3186, 0.25, 0.0446], ["C", "4c", 0.4585, 0.25, 0.7411]], "relaxed_in": "r²SCAN", "starting_structure": "a calculated one from the Materials Project"}, "values": {"is_altermagnet": false, "largest_spin_moment_within_a_sphere_μB": 7.04, "best_other_order_less_best_altermagnet_meV_per_magnetic_atom": -22}, "ground_state": {"method": "r²SCAN", "program": "dft", "energy_above_hull_meV_per_atom": 0, "magnetic_order": "antiferromagnetic"}, "notes_on_the_results": {"notes": ["In the calculated order, spins are parallel out to 3.50 Å, and opposed in all of the Gd1–Gd2 pairs at 3.59 Å and in all of the Gd2–Gd2 pairs at 3.71 Å. An element's sites are numbered as they come in the structure. The real crystal's pattern can be another.", "It isn't an altermagnet, since an inversion takes one spin's atoms to the other's, which makes the two spins' bands the same at every k-point. Of the orders that were searched, the best altermagnet lies 22 meV per Gd higher. That compares the best order of each sort on the structure and k-points of the search's rougher runs, and so leaves out what each gains by relaxing."]}}